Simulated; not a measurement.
{"formula": "V2Co3Pt", "space_group": "Cmmm", "property": "electric field gradients and quadrupole couplings", "method": {"name": "r²SCAN", "program": "dft", "known_error": "These runs use the DFT code's usual PAW data, as the ground state did."}, "notes": ["The gradients are for atoms at rest. Vzz is the tensor's principal value of largest size. A coupling is the size of eQVzz/h, for the isotope's tabulated quadrupole moment Q (Stone, IAEA, INDC(NDS)-0833, 2021). A site's number counts its element's sites in the structure's order.", "Spin–orbit coupling is left out, which can move the gradients at and beside Pt. In our tests it moved some heavy elements' by next to nothing, and Bi's in Bi₂Se₃ by over half.", "We haven't compared a gradient at Pt with measurement, so the known error doesn't cover it.", "The gradients are those of the magnetic state, whose order, uneven filling of the orbitals or slight distortion can give a site a gradient or an asymmetry that the structure's symmetry forbids. Where it makes a site's atoms differ, the largest is given. An NQR line leaves out the hyperfine field of that order, which would split it.", "The remaining notes are on the crystal's structure and ground state.", "r²SCAN puts the magnetic metals Cr, Fe and Co too low in energy beside many of their compounds, so one that has been made can seem unstable, most of all where that element is among its competing phases.", "r²SCAN can give a metal moments that are too large, or that the real one lacks, and can choose the wrong order."], "caution": "Some of these results are doubtful; see the notes after them.", "values": {"sites": {"V": {"Vzz_1e21_V_per_m2": 1.48, "asymmetry": 0.51, "isotope": "51V", "quadrupole_coupling_size_MHz": 1.86, "highest_NQR_line_MHz": 0.388}, "Co1": {"Vzz_1e21_V_per_m2": -5.29, "asymmetry": 0.8, "isotope": "59Co", "quadrupole_coupling_size_MHz": 53.7, "highest_NQR_line_MHz": 10.7}, "Co2": {"Vzz_1e21_V_per_m2": 1.51, "asymmetry": 0.04, "isotope": "59Co", "quadrupole_coupling_size_MHz": 15.3, "highest_NQR_line_MHz": 3.28}, "Pt": {"Vzz_1e21_V_per_m2": 5.11, "asymmetry": 0.49, "Vzz_axis": "along c"}}}, "structure": {"cell": {"a": 3.807, "b": 11.22, "c": 3.427}, "sites": [["V", "4i", 0, 0.3356, 0], ["Co", "2c", 0.5, 0, 0.5], ["Co", "4j", 0, 0.1715, 0.5], ["Pt", "2a", 0, 0, 0]], "relaxed_in": "r²SCAN", "starting_structure": "a calculated one from the Alexandria database"}, "ground_state": {"method": "r²SCAN", "program": "dft", "energy_above_hull_meV_per_atom": 126, "magnetic_order": "antiferromagnetic"}, "notes_on_the_results": {"notes": ["By Löwdin's projections in the DFT code, Pt's d orbitals hold 8.93 electrons, and dxy + dx²−y² − (dxz + dyz)/2 − dz² is −0.07, with z along the axis of Vzz. These counts move charge from anions to cations, so they compare only between sites with like neighbours, and to about 0.03 electron. A positive imbalance makes Vzz more positive, but uneven p orbitals, which aren't counted, often outweigh it.", "The gradient at Pt is what is left of large parts that cancel.", "At V, Co1 and Co2, a coarser mesh of k-points may change the gradient by up to a quarter, or by 0.04 × 10²¹ V/m² where it is small."]}, "run_times": {"this_property": ["r²SCAN single point with electric field gradients (12 atoms, 1,296 k-points, spin-polarised): 77 s on 16 vCPUs (Intel Xeon).", "r²SCAN single point with electric field gradients on a coarser k-mesh as a check (12 atoms, 540 k-points, spin-polarised): 1.9 min on 4 vCPUs (Intel Xeon).", "r²SCAN single point (12 atoms, 675 k-points, spin-polarised): 70 s on 16 vCPUs (Intel Xeon).", "Together these used 47 vCPU-minutes."]}}